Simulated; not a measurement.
{"formula": "FeRh3Ga4", "space_group": "P4/mmm", "property": "relaxed structure and formation energy", "method": {"name": "r²SCAN", "program": "dft", "known_error": "On magnetic metals in our tests, it missed measured formation enthalpies by 0.08 eV per atom and volumes by 2% on average. Its competing phases and elements may have used any of our builds. Put on one zero, their energies agreed within 0.13 meV per atom in nine of ten, but about one magnetic run in fifty ended in another state."}, "notes": ["A learned potential took the relaxation's first steps, and DFT finished it. No distortion of lower symmetry was looked for, except any that an order of spins or orbitals brings, so the crystal may be unstable against one.", "The hull is built from a list of measured and predicted phases of these elements, in the same method. Most of those were relaxed by a learned potential and then loosely by DFT, which in a few left the potential's cell as it was.", "In our tests the cohesive energies of 22 transition metals missed by 0.4 eV per atom on average, and a compound carries its elements' errors in proportion.", "The states at the Fermi level are averaged over about 0.1 eV.", "A label such as Rh1 counts that element's sites, in the structure's order.", "The formation energy is relative to ferromagnetic bcc Fe, fcc Rh and α-Ga.", "Our list of phases has no other structure of this formula, so none was compared.", "r²SCAN puts the magnetic metals Cr, Fe and Co too low in energy beside many of their compounds, so one that has been made can seem unstable, most of all where that element is among its competing phases. In our tests, the formation energies of CoSb, Co₂P, Zr₂Co, HfCo₂, FeGe, FeSi and Cr₃Si lay about 0.1 to 0.2 eV per atom above measured ones, but those of Pt's alloys with Cr or Fe (CrPt₃, FePt, FePt₃ and Fe₃Pt) lay about as far below.", "r²SCAN can give a metal moments that are too large, or that the real one lacks, and can choose the wrong order."], "caution": "Some of these results are doubtful; see the notes after them.", "values": {"formation_energy_eV_per_atom": -0.541, "energy_above_hull_meV_per_atom": 55, "cohesive_energy_eV_per_atom": 4.58, "band_gap_eV": 0.0, "states_at_fermi_level_per_eV_per_atom": 0.31, "unenhanced_sommerfeld_coefficient_mJ_per_K2_per_mol_of_atoms": 0.72, "density_g_per_cm3": 10.0, "volume_Å3_per_atom": 13.35, "magnetic_order": "antiferromagnetic", "kind_of_order_is_decided_in_this_method": true, "net_moment_μB_per_formula_unit": 0.0, "dimensions_of_bonding": 3, "is_polar": false, "nearest_neighbours_Å": {"Fe–Ga": 2.57, "Rh–Ga": 2.58}, "neighbours": {"Fe": "8 Ga at 2.57 Å, 4 Fe at 2.96 Å and 2 Rh at 3.04 Å", "Rh1": "8 Ga at 2.60 Å and 6 Rh (4 at 2.96 and 2 at 3.04 Å)", "Rh2": "8 Ga (4 at 2.58 and 4 at 2.61 Å), 5 Rh (4 at 2.96 and 1 at 3.04 Å) and 1 Fe at 3.04 Å", "Ga1": "4 Fe at 2.57 Å, 4 Rh at 2.61 Å and 5 Ga at 2.96 Å", "Ga2": "8 Rh (4 at 2.58 and 4 at 2.60 Å) and 4 Ga at 2.96 Å"}, "lowest_mixture_of_other_formulas": [{"formula": "RhGa", "space_group": "Pm-3m", "share_of_atoms": 0.5, "formation_energy_eV_per_atom": -0.727, "structure_is_from": "the Materials Project"}, {"formula": "Rh3Ga5", "space_group": "P-1", "share_of_atoms": 0.333, "formation_energy_eV_per_atom": -0.633, "structure_is_from": "the Materials Project"}, {"formula": "Fe3Ga", "space_group": "Pm-3m", "share_of_atoms": 0.167, "formation_energy_eV_per_atom": -0.126, "structure_is_from": "the Materials Project"}], "energy_above_that_mixture_meV_per_atom": 55}, "structure": {"cell": {"a": 2.965, "c": 12.155}, "sites": [["Fe", "1a", 0, 0, 0], ["Rh", "1b", 0, 0, 0.5], ["Rh", "2g", 0, 0, 0.2499], ["Ga", "2h", 0.5, 0.5, 0.1217], ["Ga", "2h", 0.5, 0.5, 0.3736]], "relaxed_in": "r²SCAN", "before_relaxation": {"source": "a calculated one from the Alexandria database", "space_group": "P4/mmm", "cell": {"a": 2.999, "c": 11.975}, "sites": [["Fe", "1a", 0, 0, 0], ["Rh", "1b", 0, 0, 0.5], ["Rh", "2g", 0, 0, 0.2457], ["Ga", "2h", 0.5, 0.5, 0.1127], ["Ga", "2h", 0.5, 0.5, 0.3708]]}}, "notes_on_the_results": {"notes": ["In its magnetic order, a distortion strains the crystal by up to 0.6%, which is averaged out in the structure that is given."]}, "run_times": {"relaxation_and_ground_state": ["The learned potential PET-OMat, first guess at the structure, which DFT may not use (8 atoms): 9 s on 4 vCPUs (AMD EPYC).", "r²SCAN single point, 9 runs: from 8 s (8 atoms, 392 k-points, light settings) to 26 s (8 atoms, 864 k-points, spin-polarised) on 4 vCPUs (AMD EPYC), summing to 2.7 min.", "r²SCAN single point, 7 runs (spin-polarised): from 10 s (16 atoms, 200 k-points, light settings) to 40 s (32 atoms, 128 k-points, light settings) on 16 vCPUs (AMD EPYC), summing to 2.7 min.", "r²SCAN relaxation, 2 runs (spin-polarised): 18 s (8 atoms, 392 k-points, 7 steps) and 26 s (16 atoms, 180 k-points, 5 steps) on 16 vCPUs (AMD EPYC).", "r²SCAN relaxation (8 atoms, 324 k-points, 7 steps): 15 s on 4 vCPUs (AMD EPYC).", "r²SCAN single point with band energies (16 atoms, 400 k-points, bands at 191 k-points, spin-polarised): 58 s on 16 vCPUs (AMD EPYC).", "Together these used 83 vCPU-minutes."]}}